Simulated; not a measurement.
{"formula": "MgTiRuIr", "space_group": "F-43m", "property": "Mössbauer parameters", "of": {"nucleus": "99Ru"}, "method": {"name": "r²SCAN", "program": "dft", "known_error": "In our tests its isomer shifts missed 11 measured ones by 0.06 mm/s on average, of a range of 1.9."}, "notes": ["The parameters are for atoms at rest. Velocities are for the γ ray of 89.4 keV.", "The isomer shift is against Ru metal, from the density at the nucleus by a straight line that is fitted to the measured shifts of 11 sites. Four of those are complex ions, which we calculated in salts of our own choice.", "The values leave out spin–orbit coupling."], "values": {"sites": {"Ru": {"isomer_shift_mm_per_s": -0.26, "quadrupole_coupling_mm_per_s": 0}}}, "structure": {"cell": {"a": 6.148}, "sites": [["Mg", "4a", 0, 0, 0], ["Ti", "4b", 0.5, 0.5, 0.5], ["Ru", "4c", 0.25, 0.25, 0.25], ["Ir", "4d", 0.75, 0.75, 0.75]], "relaxed_in": "r²SCAN", "starting_structure": "a calculated one from the Alexandria database"}, "ground_state": {"method": "r²SCAN", "program": "dft", "energy_above_hull_meV_per_atom": 45, "magnetic_order": "none"}, "notes_on_the_results": {"notes": ["By Löwdin's projections, Ru's d orbitals hold 7.71 electrons. These counts move charge from anions to cations, so they compare only between sites with like neighbours, and to about 0.03 electron."]}, "run_times": {"this_property": ["r²SCAN single point with electric field gradients, 2 runs (4 atoms): 15 s (19×19×19 k-mesh) and 30 s (26×26×26 k-mesh) on 4 vCPUs (AMD EPYC).", "r²SCAN single point (4 atoms, 15×15×15 k-mesh): 12 s on 4 vCPUs (AMD EPYC).", "Together these used 3.8 vCPU-minutes."]}}